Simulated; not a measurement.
{"formula": "Na3Rh2NpS6", "space_group": "C2/m", "property": "magnetic ground state among collinear orders", "method": {"name": "r²SCAN", "program": "dft", "known_error": "On compounds of Ce, Yb and the actinides in our tests, it told rightly whether a magnet has a net moment or is an antiferromagnet in 29 of 41, and gave moments to 30 of 43 that have no magnetic order."}, "notes": ["The moments are spins alone, and a site's is that within a sphere whose radius is about 0.4 of its atom's shortest bond.", "A label such as S2 counts that element's sites, in the structure's order.", "The values with spin–orbit coupling rest on a further run, with no atom moved and the spins started along c. All the others leave it out. A small change in an actinide's spin doesn't show that the coupling matters little.", "A partly filled 5f shell has several states in r²SCAN, and a calculation can end in one that is up to 0.1 eV per atom above the lowest, with another gap and another ranking of the magnetic orders.", "The moments on neptunium are the spins alone, without the orbital moment, which opposes the spin and is usually as large or larger. The real moments on neptunium, and their order, may be quite different, or they may vanish.", "The fillings of the 5f orbitals in these states weren't compared, so some of the difference between them may not be a coupling of the spins.", "r²SCAN puts the filled 5f levels of neptunium too high and the empty ones too low, so the real gap may be much wider than r²SCAN's."], "caution": "Some of these results are doubtful; see the notes after them.", "structure": {"cell": {"a": 6.298, "b": 10.906, "c": 7.044, "beta": 107.68}, "sites": [["Na", "2a", 0, 0, 0], ["Na", "4g", 0, 0.3413, 0], ["Rh", "4h", 0, 0.167, 0.5], ["Np", "2d", 0, 0.5, 0.5], ["S", "4i", 0.2019, 0, 0.7099], ["S", "8j", 0.2443, 0.1849, 0.2902]], "relaxed_in": "r²SCAN", "starting_structure": "a calculated one from the Alexandria database"}, "values": {"magnetic_order": "antiferromagnetic", "kind_of_order_is_decided_in_this_method": true, "net_moment_μB_per_formula_unit": 0.0, "site_moments_μB": {"Rh": [0.03, -0.03], "Np": [3.33, -3.33], "S2": [0.03, -0.03]}, "with_spin_orbit": {"sizes_of_spin_moments_μB": {"Np": 3.16}}, "without_it_on_the_same_k_points": {"sizes_of_spin_moments_μB": {"Np": 3.33}}, "list_of_orders": [{"order": "the ground state's order (spins opposed in 2/3 of the Np–Np pairs at 6.28 Å and none at 7.05 Å)", "energy_meV_per_magnetic_atom": -149}, {"order": "spins opposed in 2/3 of the Np–Np pairs at 6.28 Å and all at 7.05 Å", "energy_meV_per_magnetic_atom": -149}, {"order": "spins opposed in none of the Np–Np pairs at 6.28 Å and all at 7.05 Å", "energy_meV_per_magnetic_atom": -0.4}, {"order": "parallel spins", "energy_meV_per_magnetic_atom": 0}]}, "ground_state": {"method": "r²SCAN", "program": "dft", "energy_above_hull_meV_per_atom": 48}, "notes_on_the_results": {"notes": ["By their coarse meshes of k-points, the list's energies can be several meV off.", "Spins are opposed in 2/3 of the Np–Np pairs at 6.30 Å and in none at 7.04 Å. The spins form alternating (110) layers, 5.3 Å apart. With its spins parallel, the net moment is 4.00 μB per formula unit, which counts the spin outside the spheres too.", "This is the lowest state found from six collinear starts. The list's distances and energies, per Np, are from rougher runs with fewer k-points, on the structure relaxed from parallel spins. With the two compared states relaxed and with the full k-points, this state lies 152 meV per Np below parallel spins. The list leaves out further states, from −81 up."]}}